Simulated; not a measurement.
{"formula": "Ba2Au4Ga3Sb", "space_group": "P-4m2", "property": "optical response and colour of a metal", "method": {"name": "r²SCAN", "program": "dft", "known_error": "In our tests on 21 metals, its reflectance near 633 nm missed the measured one by 4 percentage points in the median, but by 19 to 28 in copper, TiN and AuAl₂, and in an earlier test by 38 in VN."}, "notes": ["The spectrum is that of independent particles, without local fields or spin–orbit coupling. The free electrons' damping isn't calculated, but taken as 0.1 eV. The transitions between bands are smeared by 0.1 eV, and their lifetimes, which would smooth peaks and dips, are left out.", "A reflectance is a flat surface's at normal incidence, and the colour is that of its mirror reflection in daylight. They and ε are means over polarisations. The film is free-standing and has that mean ε, and the sunlight is AM1.5G. The sphere is far smaller than the wavelength, and a value for a range is a mean over photon energy.", "r²SCAN puts the filled d bands of Au too high, so any transitions from them begin too low, in a true metal by some tenths of an eV.", "The lowest plasmon is taken as the first energy at which ε₁ rises through zero with an ε₂ under 2, or under 5 if that zero is sharp. The strongest peak of energy loss can lie far higher. Over 8 eV ε₁ often grazes zero, so the plasmon can be many eV wide, and another zero could have counted. Its energy hasn't been tested against measurement."], "values": {"unscreened_plasma_energy_of_free_electrons_eV": 3.72, "least_unscreened_plasma_energy_over_polarisations_eV": 2.28, "polarisation_of_plasmon_and_onset": "across c", "lowest_plasmon_eV": 11.05, "interband_onset_eV": null, "reflectance_percent": {"450 nm": 58, "550 nm": 62, "633 nm": 62, "650 nm": 61}, "permittivity_at_633_nm": {"ε1": -7.6, "ε2": 22}, "interband_ε2": {"0.5 eV": 77, "0.75 eV": 45, "1 eV": 37, "1.25 eV": 27, "1.5 eV": 25, "2 eV": 20, "3 eV": 7.9, "5 eV": 6.5}, "plasmonic_quality_−ε1/ε2_at_633_nm": 0.35, "colour_CIELAB": {"L*": 83, "a*": -1, "b*": 3, "C*": 3}, "sunlight_absorbed_by_an_opaque_piece_percent": 38, "daylight_through_a_10_nm_film_percent": 25, "width_of_hyperbolic_range_eV": 0.0, "absorption_of_a_small_sphere_in_water_um2_per_um3": {"400 to 700 nm": 21, "700 to 1350 nm": 5.2}, "mean_interband_ε2_from_800_to_2500_nm": 39}, "structure": {"cell": {"a": 4.774, "c": 10.483}, "sites": [["Ba", "2g", 0, 0.5, 0.2453], ["Au", "1a", 0, 0, 0], ["Au", "1b", 0.5, 0.5, 0], ["Au", "2g", 0, 0.5, 0.6428], ["Ga", "1c", 0.5, 0.5, 0.5], ["Ga", "2g", 0, 0.5, 0.8901], ["Sb", "1d", 0, 0, 0.5]], "relaxed_in": "r²SCAN", "starting_structure": "a calculated one from the Alexandria database"}, "ground_state": {"method": "r²SCAN", "program": "dft", "energy_above_hull_meV_per_atom": 63, "magnetic_order": "none"}, "notes_on_the_results": {"notes": ["The free electrons' plasma energy is 3.72 eV (4.3 across c and 2.3 along c). The plasmon is given for light polarised across c, where the crystal conducts best. That polarisation's ε₁ first rises through zero at 4.47 eV, but with an ε₂ of 5.2 that is too damped to count as a plasmon. The lowest zero that is sharp, or has little loss, is the plasmon at 11.05 eV.", "For light polarised across c, the ε₂ of the transitions between bands is already over 1 at 0.3 eV, the lowest energy that is looked at, so no onset is given. A clear window, in which it stays under 1 just above the plasmon, is looked for only where the plasmon lies under 5 eV.", "At 633 nm, by axis, ε is −11 + 22i across c and −1.2 + 21i along c. Depending on the polarisation, it reflects 66% across c and 55% along c, a contrast of 11 points.", "The absorption of a small sphere of it in water has no strong, clear peak between 0.5 and 5 eV, but rises to 68 μm² per μm³ by 5 eV. The sphere's plasmon needs ε₁ near −3.5 and a small ε₂.", "From 3.27 eV to 4.46 eV, ε₁ is negative for one polarisation and positive for another, and that is the widest of several such stretches. But to count as hyperbolic it has to be larger in size than ε₂ in both, and no such range is 0.05 eV wide. Within that stretch it comes nearest at 3.86 eV, where ε is −2.0 + 5.5i across c and 2.3 + 6.4i along c."]}, "run_times": {"this_property": ["r²SCAN single point with independent-particle optics (10 atoms, 294 k-points, 147-point k-mesh for the optics, 155 bands, k·p interpolation between the k-points): 76 s on 4 vCPUs (AMD EPYC)."]}}